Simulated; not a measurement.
{"formula": "CaAg6Sn2", "space_group": "P4/mmm", "property": "plasma frequency and Fermi velocity", "method": {"name": "r²SCAN", "program": "The DFT code and BoltzTraP2 26.3.1", "known_error": "In our tests on 28 metals, its plasma frequencies missed the measured ones by 13% in the median and were mostly too high, most of all in the magnets Fe and FeSn, at 1.7 and 2.6 times the measured."}, "notes": ["BoltzTraP2 interpolated the bands from 108 irreducible k-points. The sums over the Fermi surface are at 300 K, without spin–orbit coupling. The plasma frequency is Drude's, unscreened. All electrons are taken to have one mean free path λ, which isn't calculated. Correlations that make electrons heavier are left out.", "The remaining notes are on the crystal's structure and ground state.", "r²SCAN puts grey tin, the reference for Sn, about 0.1 eV per atom too far below white tin, the metal (against the real difference in Mehl et al., arXiv:2010.07168). So a metal's formation energy can be about 0.1 eV too high for each Sn atom, as our fit to measured intermetallics also finds, with a wide scatter. That changes its energy above the hull only where elemental Sn is a competing phase."], "structure": {"cell": {"a": 4.57, "c": 9.257}, "sites": [["Ca", "1a", 0, 0, 0], ["Ag", "1b", 0, 0, 0.5], ["Ag", "1d", 0.5, 0.5, 0.5], ["Ag", "4i", 0, 0.5, 0.3163], ["Sn", "2h", 0.5, 0.5, 0.1498]], "relaxed_in": "r²SCAN", "starting_structure": "a calculated one from the Alexandria database"}, "values": {"plasma_frequency_eV": 5.36, "rms_fermi_velocity_1e5_m_per_s": 9.5, "resistivity_times_mean_free_path_1e-16_ohm_m2": 16.9, "lowest_plasma_frequency_eV": 5.35, "highest_plasma_frequency_eV": 5.37, "resistivity_times_mean_free_path_along_best_axis_1e-16_ohm_m2": 16.4, "resistivity_times_mean_free_path_along_worst_axis_1e-16_ohm_m2": 18.1}, "ground_state": {"method": "r²SCAN", "program": "dft", "energy_above_hull_meV_per_atom": 58, "magnetic_order": "none"}, "notes_on_the_results": {"notes": ["The plasma frequency is 5.35 eV in the ab plane and 5.37 along c, with a root mean square of 5.36. On their own k-mesh, these sums have 0.26 states per eV and atom at the Fermi level.", "The resistivity times λ is 16.4 × 10⁻¹⁶ Ω m² in the ab plane and 18.1 along c, with a harmonic mean of 16.9."]}, "run_times": {"this_property": ["r²SCAN single point with band energies, 2 runs (9 atoms, 216 k-points): 15 s (bands at 50 k-points) and 21 s (bands at 108 k-points) on 4 vCPUs (AMD EPYC).", "r²SCAN single point with band energies (9 atoms, 216 k-points, bands at 320 k-points): 17 s on 16 vCPUs (AMD EPYC).", "BoltzTraP2, band interpolation and Boltzmann transport, 2 runs (9 atoms): 11 s (6 bands, 108 irreducible k-points) and 13 s (5 bands, 50 irreducible k-points) on 4 vCPUs (AMD EPYC).", "Together these used 8.5 vCPU-minutes."]}}